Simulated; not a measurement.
{"formula": "ScGa3N4", "space_group": "Cm", "property": "point defect", "of": {"defect": "interstitial Ga"}, "method": {"name": "r²SCAN supercell at one k-point, searched from several starting structures in PBEsol, corrected for its size, and set against HSE06's band edges, with the energies of the states that are stable or nearly so from a larger supercell of 144 atoms", "program": "VASP 6.6.1, with our DFT code for the band edges and the permittivity, and pydefect 0.10.1 for the correction", "known_error": "This sort of defect wasn't checked systematically, but donors' levels deeper than 0.1 eV were 0.4 eV from measured ones on average, and anion vacancies' 0.6 eV; formation energies were 0.5 eV off for Schottky and Frenkel pairs, nearly all in halides, and a like calculation of neutral oxygen vacancies was 0.8 eV off; those tests had no larger supercell."}, "notes": ["Charges from +3 to +1 were calculated, in a supercell of 72 atoms whose images lie 9.8 Å apart. There, at one mean-value k-point, away from Γ, VASP relaxed 29 defect structures with PBEsol, and then, with r²SCAN, the best at each charge that the defect held. A relaxation stops, often at its first step in the second functional, once it is predicted to gain under 4 meV more in the first or 8 meV in the second, and that gain is counted. One that runs out of steps may have up to 50 meV left. The size correction (after Kumagai and Oba) uses a static permittivity of 10.5 to 11.8 by axis.", "The remaining notes are on the crystal's structure and ground state.", "The gap in r²SCAN is typically 20 to 30% too narrow, by our tests."], "caution": "Some of these results are doubtful; see the notes after them.", "values": {"host_band_gap_eV": 3.39, "stable_charges": [3, 1], "further_charges_may_be_stable": true, "transition_levels": [{"charges": "+3/+1", "above_valence_band_eV": 2.3, "below_conduction_band_eV": 1.09}], "formation_energy_with_fermi_level_at_valence_band_top_eV": {"+3": -1.58, "+2": 0.9, "+1": 3.03}, "formation_energy_with_fermi_level_in_mid_gap_eV": 3.51, "growth_for_these_energies": {"favours_the_defect": "most", "chemical_potentials_from_elements_at_0_K_eV": {"Ga": 0.0}, "in_equilibrium_with": ["the phases into which the crystal would decompose, in its place", "elemental Ga"]}, "opposite_growth": {"chemical_potentials_from_elements_at_0_K_eV": {"Ga": -0.28}, "in_equilibrium_with": ["the phases into which the crystal would decompose, in its place", "N₂ gas at 1000 K and 1 bar", "solid ScN from the Materials Project"], "adds_to_formation_energy_eV": 0.28}, "capture_of_a_carrier": {"charge_before": 1, "captures": "hole", "zero_phonon_line_eV": 2.14, "relaxation_energy_eV": 0.84, "mean_phonon_energy_meV": 51, "huang_rhys_factor": 16.5, "classical_barrier_to_nonradiative_capture_eV": 0.5, "emission_peak_if_radiative_eV": 1.29, "emission_width_at_300_K_eV": 0.56}}, "structure": {"cell": {"a": 11.922, "b": 3.263, "c": 5.664, "beta": 118.33}, "sites": [["Sc", "2a", 0, 0, 0], ["Ga", "2a", 0.2433, 0, 0.9038], ["Ga", "2a", 0.4974, 0, 0.4916], ["Ga", "2a", 0.7493, 0, 0.4161], ["N", "2a", 0.057, 0, 0.7067], ["N", "2a", 0.3067, 0, 0.3015], ["N", "2a", 0.5645, 0, 0.242], ["N", "2a", 0.8014, 0, 0.8011]], "relaxed_in": "r²SCAN", "starting_structure": "an ordered model of a disordered alloy, made by putting other elements into a structure from the Materials Project or the Crystallography Open Database and relaxing it with the learned potential PET-OMat"}, "ground_state": {"method": "r²SCAN", "program": "our DFT code", "energy_above_hull_meV_per_atom": 135, "magnetic_order": "none"}, "notes_on_the_results": {"notes": ["Aligned by the mean electrostatic potential, HSE06's valence-band top lies 0.54 eV below r²SCAN's, and its conduction-band bottom 0.28 eV above r²SCAN's, whose gap is 2.57 eV with the supercell's settings. Unless it is said below, a deep level stays put while those edges move, so its depth changes by that edge's shift.", "With r²SCAN, VASP also relaxed the states that are stable or nearly so in a larger supercell, of 144 atoms whose images lie 12.4 Å apart, and corrected them likewise. That changed their energies by −0.06 eV at +3, +0.06 eV at +2 and +0.14 eV at +1. The results include those changes, while the structures, the relaxation that follows a capture and any other state's energy are the first cell's. Counting from the valence-band top, the first cell alone gave (+3/+1) at 2.20 eV; (+1/0) shallow, about 0.025 eV from the conduction-band bottom by a hydrogen-like model. Not all of that is settled. A still larger cell might move (+3/+1) by up to as much again, either way.", "The level (+3/+1) takes more than one electron at once (negative U), and there the charge +2 lies 0.17 eV higher.", "At a charge of +3, it has 5 N at 1.93 to 2.34 Å. At a charge of +1, it has 3 N at 1.92 to 2.08 Å and 1 Ga at 2.28 Å, and one N atom has moved 0.9 Å off its site.", "These energies put the crystal 135 meV per atom above its competing phases of other formulas, so it is taken as level with them, which narrows the chemical potentials' range or fixes them.", "At a charge of +1 the defect can capture a hole from the valence-band top, which frees 2.14 eV. The atoms then move, by 4.2 amu^½ Å in mass-weighted distance, and give 0.84 eV to phonons, so the emission peaks at 1.29 eV. Of that relaxation, 0.19 eV is the correction for the cell's size, mostly for the ions' polarisation beyond it. The motion and its forces are only those within the cell. By the forces that set off that motion, the phonons' mean energy is 51 meV, and so the Huang–Rhys factor is 17. That makes the band 0.49 eV wide at half its height in the cold, and 0.56 eV at 300 K. The two states' parabolas cross 0.50 eV up, which is the classical barrier to capture without light. Any error in HSE06's gap passes into these energies. This capture is at the level (+2/+1), 2.14 eV above the valence-band top and 1.25 eV below the conduction-band bottom. That isn't among the levels above, since the state at a charge of +2 misses being stable by 0.17 eV where it comes nearest. In that state, with one unpaired electron and 62% of the atoms' spin on one Ga and two N, it has 3 N at 1.88 to 2.06 Å, and one Ga atom has moved 0.8 Å away from it. Stiff modes rule the phonons' mean energy, so the Huang–Rhys factor is a lower bound. In our tests in GaN, this method's emission peaks were 0.15 to 0.9 eV too low.", "No run was made at a negative charge, since the search stops where PBEsol shows no level of the defect's own for more electrons, so such a state isn't ruled out. No search was made for a distortion that traps its electron on the host's atoms, and one so light is taken to stay free.", "No charge more negative than +1 was calculated. The defect may rearrange again to take more carriers, so which of those are stable isn't known.", "These numbers aren't settled, and are only for information. With the Fermi level at the valence-band top, the formation energy came out at 6.39 eV at a charge of 0. Counted from the valence-band top, the runs put the level (+1/0) at 3.36 eV.", "N₂ is taken as no richer than at 1000 K and 1 bar, and all else is at 0 K. With the Fermi level less than 0.53 eV above the valence-band top its energy is below zero, so it would form until it had pushed the Fermi level back. No growth is in equilibrium with so unstable a crystal. Its own atoms' chemical potentials are on average 0.14 eV higher than those that are used, and one element's may be several times that, which would shift the formation energies, but not the levels.", "The size correction reaches 2.2 eV in the first supercell, so the energy at a charge of +3 is less sure. Each charge's spin was chosen in PBEsol, at a k-point that splits degenerate levels, so a higher one may be the true one. Only its likeliest places were calculated, so a lower one may have been missed. Only the nearest neighbours are listed, so longer bonds may be left out. HSE06 often makes so wide a gap too narrow, by a few tenths of an eV or, in the widest, by over 2 eV, so levels may lie further from one edge or both than is given, and one just inside the true gap may be missed. The edges' error also passes into the formation energies of charged states, and of those with a shallow or localised carrier."]}, "run_times": {"this_property": ["Our DFT code, r²SCAN single point (8 atoms, 96 k-points): 5 s on 4 vCPUs (Intel Xeon 6975P-C).", "Our DFT code, HSE06 single point with band energies (8 atoms, 108 k-points, bands at 4 k-points): 42 s on 16 vCPUs (AMD EPYC).", "Our DFT code, r²SCAN single point with band energies (8 atoms, 225 k-points, bands at 4 k-points): 8 s on 4 vCPUs (AMD EPYC 9R45).", "Our DFT code, r²SCAN DFPT Γ-point phonons, permittivity and Born charges with their ground state (8 atoms, 160 k-points, further k-points of its own for the field's response): 17 s on 16 vCPUs (AMD EPYC).", "pydefect, finite-size charge corrections, 37 runs: 2 to 3 s each on 4 vCPUs, summing to 85 s.", "Its runs, timed or not, include those on the perfect crystal, and any on an element, but not those behind its hull of competing phases."]}}